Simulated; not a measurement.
{"formula": "Na2TlNpCl6", "space_group": "R3", "property": "relaxed structure and formation energy", "method": {"name": "r²SCAN+rVV10", "program": "dft", "known_error": "On compounds of Pa to Cm in our tests, with or without rVV10, it missed over 50 measured formation enthalpies by 0.07 to 0.08 eV per atom and 147 volumes by 2.2% on average."}, "notes": ["A learned potential took the relaxation's first steps, and DFT finished it. No distortion of lower symmetry was looked for, except any that an order of spins or orbitals brings, so the crystal may be unstable against one.", "The values with spin–orbit coupling rest on a further run, with no atom moved and the spins started along c. All the others leave it out. With Pa to Cm we haven't tested the coupling's effect on the formation energy against measurement, and it can differ much between functionals and between programs.", "The hull is built from a list of measured and predicted phases of these elements, in the same method. Most of those were relaxed by a learned potential and then loosely by DFT, which in a few left the potential's cell as it was.", "In our tests the cohesive energies of Th to Cm missed by up to 1 eV per atom.", "Without spin–orbit coupling, which lowers free atoms of Tl, Pb, Bi and Po, the cohesive energy is too high.", "A label such as Na1 counts that element's sites, in the structure's order.", "The formation energy is relative to bcc Na, hcp Tl, α-Np and Cl₂ molecules.", "Our list of phases has no other structure of this formula, so none was compared.", "A partly filled 5f shell has several states in r²SCAN, and a calculation can end in one that is up to 0.1 eV per atom above the lowest, with another gap and another ranking of the magnetic orders.", "The moments on neptunium are the spins alone, without the orbital moment, which opposes the spin and is usually as large or larger. The real moments on neptunium, and their order, may be quite different, or they may vanish.", "Neptunium has no stable isotope, so this crystal is radioactive.", "r²SCAN+rVV10 can choose the wrong magnetic order, or give one to a crystal that really has none."], "caution": "Some of these results are doubtful; see the notes after them.", "structure": {"cell": {"a": 7.143, "c": 19.234}, "sites": [["Na", "3a", 0, 0, 0], ["Na", "3a", 0, 0, 0.4864], ["Tl", "3a", 0, 0, 0.2084], ["Np", "3a", 0, 0, 0.6847], ["Cl", "9b", 0.0124, 0.3461, 0.7518], ["Cl", "9b", 0.0183, 0.5945, 0.2547]], "relaxed_in": "r²SCAN+rVV10", "before_relaxation": {"source": "a calculated one from the Alexandria database", "space_group": "R3", "cell": {"a": 7.283, "c": 19.97}, "sites": [["Na", "3a", 0, 0, 0], ["Na", "3a", 0, 0, 0.4879], ["Tl", "3a", 0, 0, 0.2024], ["Np", "3a", 0, 0, 0.6845], ["Cl", "9b", 0.0104, 0.3339, 0.7524], ["Cl", "9b", 0.0264, 0.6124, 0.2599]]}}, "values": {"formation_energy_eV_per_atom": -2.059, "energy_above_hull_meV_per_atom": 55, "cohesive_energy_eV_per_atom": 3.8, "band_gap_eV": 1.93, "gap_is_direct": true, "least_direct_gap_eV": 1.93, "density_g_per_cm3": 4.1, "volume_Å3_per_atom": 28.33, "magnetic_order": "ferromagnetic", "kind_of_order_is_decided_in_this_method": false, "net_moment_μB_per_formula_unit": 4.0, "formation_energy_with_spin_orbit_eV_per_atom": -2.017, "band_gap_with_spin_orbit_eV": 1.86, "dimensions_of_bonding": 3, "is_polar": true, "nearest_neighbours_Å": {"Na–Cl": 2.72, "Np–Cl": 2.75, "Tl–Cl": 3.1}, "neighbours": {"Na1": "6 Cl (3 at 2.72 and 3 at 2.82 Å) [NaCl₆ octahedron, angles 81 to 98°]", "Na2": "6 Cl (3 at 2.75 and 3 at 2.83 Å) [NaCl₆ octahedron, angles 77 to 99°]", "Tl": "6 Cl (3 at 3.10 and 3 at 3.30 Å) [TlCl₆ octahedron, angles 74 to 112°]", "Np": "6 Cl (3 at 2.75 and 3 at 2.76 Å) [NpCl₆ octahedron, angles 80 to 100°]", "Cl1": "1 Np at 2.75 Å, 2 Na at 2.75 and 2.82 Å and 1 Tl at 3.30 Å", "Cl2": "2 Na at 2.72 and 2.83 Å, 1 Np at 2.76 Å and 1 Tl at 3.10 Å"}, "shortest_distances_of_other_pairs_Å": {"Na–Np": 3.81}, "lowest_mixture_of_other_formulas": [{"formula": "NaCl", "space_group": "Fm-3m", "share_of_atoms": 0.4, "formation_energy_eV_per_atom": -2.147, "structure_is_from": "the Materials Project"}, {"formula": "Tl2NpCl5", "space_group": "Pnma", "share_of_atoms": 0.4, "formation_energy_eV_per_atom": -1.872, "structure_is_from": "Alexandria"}, {"formula": "NpCl3", "space_group": "P6_3/m", "share_of_atoms": 0.2, "formation_energy_eV_per_atom": -2.533, "structure_is_from": "the Materials Project"}], "energy_above_that_mixture_meV_per_atom": 55}, "notes_on_the_results": {"notes": ["Through its 6 Cl, Na1 shares a face with 1 Tl, edges with 3 Np, and corners with 6 Na (Na–Cl–Na 131 to 153°) and 3 Tl. Through its 6 Cl, Na2 shares a face with 1 Np, edges with 3 Tl, and corners with 6 Na (Na–Cl–Na 131 to 153°) and 3 Np. Through its 6 Cl, Tl shares a face with 1 Na, edges with 3 Na, and corners with 3 Na and 6 Np. Through its 6 Cl, Np shares a face with 1 Na, edges with 3 Na, and corners with 3 Na and 6 Tl.", "The magnetic order is undecided, since the lowest states are too close to rank with confidence. The spins lie 7.1 Å or more apart and hardly couple, so they would be paramagnetic at all but the lowest temperatures.", "The band gap is direct, at the zone-boundary point k = (0, 0, 1.5). Both edges of the gap belong to the majority spin. The valence bands are as high at Γ, to within 0.01 eV. r²SCAN puts the filled 5f levels of neptunium too high and the empty ones too low, so the real gap may be much wider than r²SCAN's, as it was by 1.5 to 2 eV in our tests of three dioxides. Here k is in the reciprocal axes of the conventional cell."]}, "run_times": {"relaxation_and_ground_state": ["The learned potential PET-OMat, first guess at the structure, which DFT may not use (10 atoms): 6 s on 4 vCPUs (AMD EPYC).", "r²SCAN+rVV10 single point, 4 runs (spin-polarised): from 22 s (10 atoms, 25 k-points, light settings) to 1.9 min (10 atoms, 50 k-points) on 4 vCPUs, summing to 3.1 min.", "r²SCAN+rVV10 single point, 2 runs (20 atoms, 16 k-points, spin-polarised, light settings): 16 to 29 s each on 16 vCPUs.", "r²SCAN+rVV10 relaxation, 3 runs (spin-polarised): from 64 s (10 atoms, 162 k-points, 2 steps) to 3.1 min (10 atoms, 50 k-points, 12 steps) on 16 vCPUs, summing to 6.5 min.", "r²SCAN+rVV10 single point with band energies, 2 runs (10 atoms, 162 k-points, spin-polarised): 51 s (bands at 40 k-points) and 63 s (bands at 13 k-points) on 16 vCPUs (Intel Xeon).", "r²SCAN+rVV10 single point with band energies (10 atoms, 25 k-points, bands at 10 k-points, spin-polarised): 94 s on 4 vCPUs (Intel Xeon).", "r²SCAN+rVV10+SOC single point with band energies (10 atoms, 25 k-points, bands at 10 k-points): 59 s on 16 vCPUs (AMD EPYC).", "Together these used 3.0 vCPU-hours."]}}